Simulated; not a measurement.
{"formula": "SnF2", "space_group": "P2_12_12_1", "property": "second-order optical susceptibility", "method": {"name": "r²SCAN perturbation theory to third order, for the electrons at low frequency with the ions held", "program": "The DFT code, with our own scripts for the figures over directions", "known_error": "In our tests on 17 crystals with gaps over 1.5 eV in r²SCAN, a main entry was typically 15% from the one measured with infrared light and at worst 3 times it, in NaNO₂, and small entries were far rougher."}, "notes": ["The response has local fields but no excitons, and keeps r²SCAN's own gap, which is about 3.9 eV on its k-mesh, though a mesh can miss the band edges.", "d is half of χ⁽²⁾, in Voigt's notation with x, y and z along a, b and c. Symmetry, and Kleinman's at low frequency, gives the entries that aren't listed, and all change sign in the inverted crystal.", "A powder's d is Kurtz and Perry's root mean square over orientations, which ignores phase matching. The largest d is a size, without its sign.", "Miller's ratio is the powder's d over the cube of the mean linear susceptibility.", "The values leave out spin–orbit coupling.", "The remaining notes are on the crystal's structure and ground state.", "A real form can lie above another if it is made at high pressure or temperature. DFT can also misrank two forms, as r²SCAN puts rutile above anatase, and hcp Co above bcc.", "The gap of a halide in r²SCAN is typically 25 to 35% too narrow, by our tests."], "structure": {"cell": {"a": 4.943, "b": 5.164, "c": 8.584}, "sites": [["Sn", "4a", 0.2446, -0.0005, 0.3773], ["F", "4a", 0.0437, 0.6252, 0.4698], ["F", "4a", 0.1039, 0.2637, 0.7159]], "relaxed_in": "r²SCAN", "starting_structure": "a calculated one from the Materials Project"}, "values": {"powder_d_pm_per_V": 0.17, "largest_d_with_pump_and_harmonic_polarised_alike_pm_per_V": 0.23, "light_polarised_for_that_d": "at θ = 55° from z and φ = 45° from x", "d_pm_per_V": {"d14": 0.2}, "refractive_indices_for_light_polarised": {"along a": 1.785, "along b": 1.807, "along c": 1.808}, "miller_ratio_pm_per_V": 0.015}, "ground_state": {"method": "r²SCAN", "program": "dft", "energy_above_hull_meV_per_atom": 8, "magnetic_order": "none"}, "notes_on_the_results": {"notes": ["The remaining notes are on the crystal's structure and ground state.", "The crystal lies 8 meV per atom above another structure of this formula, one from our own calculations in space group Pbcn."]}, "run_times": {"this_property": ["r²SCAN DFPT Raman tensors and χ⁽²⁾ with their ground state (12 atoms, 24 k-points, 60-point k-mesh for the density and further k-points of its own for the field's response): 43 s on 16 vCPUs (AMD EPYC)."]}}